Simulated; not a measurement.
{"formula": "EuFe2(SeO3)4", "space_group": "P2/m", "property": "Mössbauer parameters", "of": {"nucleus": "151Eu"}, "method": {"name": "r²SCAN", "program": "dft", "known_error": "In our tests its isomer shifts missed 26 measured ones by 1.3 mm/s on average, of a range of 14."}, "notes": ["The parameters are for atoms at rest. Velocities are for the γ ray of 21.54 keV. They are calculated without the U, on the structure and in the magnetic order that r²SCAN+U gave. The coupling is eQVzz, for the ground level's tabulated quadrupole moment Q of +903 mb (Stone, IAEA, INDC(NDS)-0833, 2021).", "The isomer shift is against EuF₃, from the density at the nucleus by a straight line that is fitted to the measured shifts of 26 sites. It spreads the shifts of Eu(II) about half as widely again as they are measured. For Eu(III) it has held only in oxides and a fluoride. Beside Cl and Br, r²SCAN left that ion partly divalent, and its shift 4 mm/s too low. We haven't compared this nucleus's calculated couplings with measured ones.", "Spin–orbit coupling is left out, which can move the gradients at and beside Eu. In our tests it moved some heavy elements' by next to nothing, and Bi's in Bi₂Se₃ by over half.", "The gradients are those of the magnetic state, whose order, uneven filling of the orbitals or slight distortion can give a site a gradient or an asymmetry that the structure's symmetry forbids.", "In a metal, Eu that is really trivalent or of intermediate valence can come out too nearly divalent, with a shift that is several mm/s too low.", "The remaining notes are on the crystal's structure and ground state.", "r²SCAN puts Eu's filled 4f levels too high, which narrows the gap of a compound of divalent Eu or closes it, and its volume can be 5% too small. It also binds trivalent Eu too weakly, by about 0.6 eV for each Eu atom beyond its usual error, in our test against measurement.", "r²SCAN+U can choose the wrong magnetic order, or give one to a crystal that really has none."], "caution": "The crystal's structure or ground state is in some doubt; see the notes after the results.", "structure": {"cell": {"a": 7.024, "b": 5.415, "c": 7.053, "beta": 91.65}, "sites": [["Eu", "1a", 0, 0, 0], ["Fe", "1c", 0, 0, 0.5], ["Fe", "1e", 0.5, 0.5, 0], ["Se", "2m", 0.4137, 0, 0.778], ["Se", "2n", 0.2003, 0.5, 0.3818], ["O", "2m", 0.2772, 0, 0.5793], ["O", "2n", 0.4028, 0.5, 0.2596], ["O", "4o", 0.0736, 0.255, 0.2881], ["O", "4o", 0.3123, 0.2317, 0.912]], "relaxed_in": "r²SCAN+U (U = 2.5 eV on Fe)", "starting_structure": "a guess, made by putting other elements into another crystal's structure, and relaxing or resizing it with learned potentials"}, "values": {"sites": {"Eu": {"isomer_shift_mm_per_s": -7.5, "quadrupole_coupling_mm_per_s": null}}}, "ground_state": {"method": "r²SCAN+U", "program": "dft", "energy_above_hull_meV_per_atom": 19, "magnetic_order": "antiferromagnetic", "kind_of_order_is_decided_in_this_method": false}, "notes_on_the_results": {"notes": ["At Eu the calculation gives a quadrupole coupling eQVzz of −7.57 mm/s, from Vzz = −6.02 at 42° to its shortest bond (to O) and η = 0.22, with Vzz in 10²¹ V/m².", "No quadrupole coupling is given as a value, since the f shell isn't half full, and this calculation can't be relied on for which of its orbitals are filled.", "No hyperfine field is given, since in our tests at Eu and Gd its contact part was 3 to 8 times the whole measured field.", "The remaining notes are on the crystal's structure and ground state.", "Its Eu has a moment of about 6 μB, which marks it as trivalent, or nearly so. The real trivalent ion has no moment in its ground state, since its orbital moment, which is left out here, cancels its spin. r²SCAN+U also puts its one empty majority-spin 4f level at or just above the Fermi level, which closes any real gap or makes it far too narrow.", "The magnetic order is undecided, since the lowest states are too close to rank with confidence.", "The electrons with a U may settle in several states, and this is the lowest that a search found in this cell.", "The ground state's Fermi level lies less than 0.1 eV above a gap of about 0.5 eV, with 2 electrons between them for every 38 atoms, and less than 0.1 eV below a gap of about 1.0 eV, with 2 holes between them for every 38 atoms.", "The crystal comes out as a metal with its U, which suits insulators: a U favours moments, and an order of charges or orbitals that would open a gap can be missed."]}, "run_times": {"this_property": ["r²SCAN single point (38 atoms, 24 k-points, spin-polarised): 12 min on 16 vCPUs (Intel Xeon).", "r²SCAN single point (38 atoms, 168 k-points, spin-polarised): 23 min on 32 vCPUs (Intel Xeon).", "r²SCAN single point, with its SCF unconverged (38 atoms, 168 k-points, spin-polarised): 51 min on 16 vCPUs (Intel Xeon).", "r²SCAN single point with electric field gradients, 2 runs (38 atoms, spin-polarised): 11 min (96 k-points) and 18 min (192 k-points) on 16 vCPUs (Intel Xeon).", "Together these used 37 vCPU-hours."]}}